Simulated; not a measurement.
{"stack_from_the_bottom_up": "V(110) | W(110)", "subject": "The electrical resistance and the adhesion of a clean, sharp join of two conductors, as at the floor of a via in a chip's wiring.", "series": ["Sharp joins with V(110) (what changes is the other conductor, and with it the match of the lattices)", "Sharp joins with W(110) (what changes is the other conductor, and with it the match of the lattices)"], "method": {"structure": "Plane-wave PAW r²SCAN in our DFT code, at 0 K, with a smooth cutoff centred on 450 eV and no spin–orbit coupling. The slab has 84 atoms and 57 Å², with vacuum beyond it and a dipole correction. Its crystals share one plane lattice, at which each bulk was relaxed along the normal. Each lead's outer planes keep that bulk's spacing, and the upper ones move as one block. The rest was relaxed with 14 k-points in the plane and 0.2 eV of Gaussian smearing, with spin. The candidate forms were ranked without spin, and only the lowest few were tried with it.", "search": "The learned potentials PET-MAD-XS and PET-MAD proposed forms, in 450 relaxations and short anneals. Those varied each crystal's translation and twin, and the number of each lead's atoms at its face (by whole formula units), which come from or go to its bulk. 2 of 2 independent searches ended within 0.01 J/m² of PET-MAD's lowest. r²SCAN relaxed 2 forms, and the lowest that kept both leads' crystals whole is given. The faces, their terminations and orientation, and the repeat were chosen, and not searched. The interfaces were kept sharp, so mixing and reaction weren't tried.", "resistance": "Landauer transmission at zero bias between two semi-infinite perfect crystals, from plane-wave PAW DFT in our DFT code, in r²SCAN, PBEsol, LAK (the meta-GGA of Lebeda, Aschebrock and Kümmel) and PBEsol+SOC (with spin–orbit coupling), all on one structure. The junction's potential comes from a slab of 169 atoms, with about 15 Å or more of each crystal, k-points that span 38 Å or more, a Gaussian smearing of 0.1 eV and no search for lower electronic states. Each crystal's potential comes from a bulk run of its own. The plane waves fade out smoothly around 390 eV in r²SCAN, 360 eV in PBEsol, 570 eV in LAK and 360 eV in PBEsol+SOC. The conductance per area, G, is averaged over the electrons' energies at 300 K, with the atoms at rest, and is summed over 100 inequivalent k-points in r²SCAN, on a fixed mesh of 14×14. With G₁ and G₂ the perfect crystals' ballistic conductances, the specific resistance is 1/G − (1/G₁ + 1/G₂)/2, a formula that takes the arriving electrons' directions to be randomised. 1 fΩ m² is 10⁻¹⁵ Ω m².", "adhesion": "The work of adhesion parts two materials. A bare lead is left with a perfect, pure face, for which any atoms come from or go to its bulk. Each half keeps the stack's plane lattice, and was shaken and relaxed by r²SCAN, with no search for reconstructions. The energies are single points with 30 k-points and 0.15 eV of smearing, extrapolated to none, each with a search for lower electronic states, which tries other magnetic orders in r²SCAN only. PBEsol and RPBE use r²SCAN's structures, scaled evenly to their own mean volume of the two leads."}, "checks_and_errors": {"resistance": "This method missed its lab check. On sharp joins of 27 pairs of elemental metals, the main method differed from the resistances measured in cold, mostly sputtered multilayers by a factor of 1.8 on average, with 16 too high, and several off by over threefold. A magnet counted by a quarter of the sum of its two spins' resistances. Without the 4 pairs that mix most in those samples the mean factor was 1.6. Where two pairs' measurements differ by over 75%, it ordered them rightly 83% of the time. Through a layer of h-BN it was many orders of magnitude under the one measurement, whose transferred sheet may not have been in clean contact. We found no usable measurement for a conducting liner, a residue or a compound's join. As a second code, SIESTA with TBtrans repeated 88 of our smaller junctions in PBEsol, on the same structures and by the same formula. Of those, 53 had a liner or residue, and 81 were drawn at random. It gave no result on 2 more. It hadn't finished 2 more. Our DFT code's whole resistance differed from SIESTA's by a median 1.9%, and by at most 17%.", "adhesion": "Works of adhesion missed our lab check, on 12 similar pairs, nearly all with Cu. Clean cells at 0 K differed from the measurements, most of which were made hot, by 99% of their size on average (10 too high).", "our_tests_of_these_stacks": "In 12 stacks, longer leads with refined k-points moved the resistance by under 4%, but by 9% through graphene. In eight, denser k-points moved the work by under 1%. Relaxing 4 Å more of each lead moved the work by up to 3%, and the resistance by up to 4% in six joins and by 5, 9 and 21% through three crystalline films. In 12 joins drawn at random, a search of twice the effort from another seed found a form over 0.01 J/m² lower once, by 0.02 J/m². Another orientation can change both values far more.", "limits": "A real join is often rough, mixed or contaminated. A small repeat has no widely spaced misfit dislocations, and fixes the crystals' orientation and strain."}, "layers_in_r²SCAN": {"lower V": {"crystal": "bcc", "surface_cells": 9, "principal_strains_in_the_plane_percent": [0.1, 0.1], "strain_along_the_normal_percent": -0.1}, "upper W": {"crystal": "bcc", "surface_cells": 8, "principal_strains_in_the_plane_percent": [-0.1, -0.1], "strain_along_the_normal_percent": 0.1, "least_angle_between_its_closest_rows_and_those_of_the_crystal_below_deg": 19}, "atoms_added_to_the_lower_and_the_upper_lead's_perfect_face": [-1, 0]}, "resistance": {"by_method": {"r²SCAN": {"specific_resistance_fOhm_m2": 1.45, "conductance_per_fOhm_m2": 0.432, "perfect_crystal's_ballistic_conductance_per_fOhm_m2": {"lower V": 2.08, "upper W": 0.801}, "percent_of_channels_reflected": {"lower V": 79.2, "upper W": 46.1}, "percent_that_must_reflect_for_want_of_a_channel_at_the_same_wavevector_of_this_cell": {"lower V": 62.0, "upper W": 1.0}, "change_in_the_resistance_on_every_other_k_point_percent": 3.9}, "PBEsol": {"specific_resistance_fOhm_m2": 1.29, "conductance_per_fOhm_m2": 0.4793, "perfect_crystal's_ballistic_conductance_per_fOhm_m2": {"lower V": 2.13, "upper W": 0.886}, "percent_of_channels_reflected": {"lower V": 77.5, "upper W": 45.9}, "percent_that_must_reflect_for_want_of_a_channel_at_the_same_wavevector_of_this_cell": {"lower V": 58.0, "upper W": 0.0}, "change_in_the_resistance_on_every_other_k_point_percent": -2.7}, "LAK": {"specific_resistance_fOhm_m2": 1.72, "conductance_per_fOhm_m2": 0.3716, "perfect_crystal's_ballistic_conductance_per_fOhm_m2": {"lower V": 2.0, "upper W": 0.696}, "percent_of_channels_reflected": {"lower V": 81.4, "upper W": 46.6}, "percent_that_must_reflect_for_want_of_a_channel_at_the_same_wavevector_of_this_cell": {"lower V": 65.0, "upper W": 0.0}, "change_in_the_resistance_on_every_other_k_point_percent": -0.5}, "PBEsol+SOC": {"specific_resistance_fOhm_m2": 1.45, "conductance_per_fOhm_m2": 0.4258, "perfect_crystal's_ballistic_conductance_per_fOhm_m2": {"lower V": 2.14, "upper W": 0.748}, "percent_of_channels_reflected": {"lower V": 80.1, "upper W": 43.1}, "percent_that_must_reflect_for_want_of_a_channel_at_the_same_wavevector_of_this_cell": {"lower V": 65.0, "upper W": 0.0}, "change_in_the_resistance_on_every_other_k_point_percent": 2.7}}, "range_across_methods_as_percent_of_their_mean": 29.5, "what_it_adds_to_a_via_of_10_by_10_nm_in_r²SCAN_ohm": 14.5, "specific_resistance_if_the_join_scattered_every_electron_at_random_from_r²SCAN's_leads_fOhm_m2": 0.864, "spin": "These resistances are without spin. "}, "adhesion": {"lower V | upper W": {"work_of_adhesion_J_m2": {"r²SCAN": 5.43, "PBEsol": 5.76, "RPBE": 4.89}, "work_functions_of_the_parted_faces_in_r²SCAN_eV": {"lower half": 4.77, "upper half": 4.83}}}, "with_copper_for_comparison": {"V(110) | Cu(111)": {"specific_resistance_fOhm_m2": {"r²SCAN": 0.926, "PBEsol": 0.848, "LAK": 1.03}, "work_of_adhesion_J_m2": {"r²SCAN": 3.39, "PBEsol": 3.68, "RPBE": 2.75}, "notes": ["These resistances are without spin. "]}, "Cu(111) | W(110)": {"specific_resistance_fOhm_m2": {"r²SCAN": 3.02, "PBEsol": 2.52, "LAK": 4.1, "PBEsol+SOC": 2.96}, "work_of_adhesion_J_m2": {"r²SCAN": 3.84, "PBEsol": 4.06, "RPBE": 3.1}}}, "bonds_and_charges_in_r²SCAN": {"lower V | upper W": {"spacing_of_the_two_first_layers_A": 2.12, "their_ranges_of_heights_A": [0.02, 0.03], "pairs_of_the_two_materials": {"V-W": {"shortest_A": 2.57, "within_3.48_A": {"per_nm2": 56.4, "mean_A": 2.86}}}, "atoms_at_the_interface": {"lower V": {"V": {"atoms": 8, "mean_bader_charge_e": 0.39, "mean_hirshfeld_moment_muB": 0.09}}, "upper W": {"W": {"atoms": 8, "mean_bader_charge_e": -0.33, "mean_hirshfeld_moment_muB": 0.0}}}}, "the leads' deeper relaxed planes": {"lower V": {"V": {"atoms": 18, "mean_bader_charge_e": -0.02, "mean_hirshfeld_moment_muB": 0.03}}, "upper W": {"W": {"atoms": 16, "mean_bader_charge_e": 0.0, "mean_hirshfeld_moment_muB": 0.0}}}, "net_bader_charge_e_per_nm2": {"lower V": 4.7, "upper W": -4.7}}, "notes": ["In RPBE the program warned that its search may have missed a lower electronic state of the lower half.", "r²SCAN found moments of up to 1.9 μB in the stack and 2.0 μB in the lower half, counting the slab's far faces.", "RPBE found moments of up to 1.1 μB in the stack and 1.2 μB in the lower half, counting the slab's far faces."], "structure": {"about": "The relaxed slab. Its first 18 atoms and its next 16 are perfect crystal, which the lower and the upper lead continue.", "cell_A": [[7.7554, 0.0, 0.0], [-2.5852, 7.3119, 0.0], [0.0, 0.0, 33.0]], "atoms_A": [["V", 3.447, 4.875, 8.606], ["V", 5.17, 0.0, 8.606], ["V", 4.309, 2.437, 8.606], ["V", -1.723, 4.875, 8.606], ["V", 0.0, 0.0, 8.606], ["V", -0.862, 2.437, 8.606], ["V", 0.862, 4.875, 8.606], ["V", 2.585, 0.0, 8.606], ["V", 1.723, 2.437, 8.606], ["V", 4.309, 6.093, 6.5], ["V", 6.032, 1.219, 6.5], ["V", 5.17, 3.656, 6.5], ["V", -0.862, 6.093, 6.5], ["V", 0.862, 1.219, 6.5], ["V", 0.0, 3.656, 6.5], ["V", 1.723, 6.093, 6.5], ["V", 3.447, 1.219, 6.5], ["V", 2.585, 3.656, 6.5], ["W", -0.436, 2.125, 23.848], ["W", 4.734, 1.211, 23.848], ["W", 2.149, 0.297, 23.848], ["W", 4.734, 6.695, 23.848], ["W", 2.149, 5.781, 23.848], ["W", -0.436, 4.867, 23.848], ["W", 4.734, 3.953, 23.848], ["W", 2.149, 3.039, 23.848], ["W", 0.856, 1.211, 26.091], ["W", 6.027, 0.297, 26.091], ["W", 0.856, 6.695, 26.091], ["W", -1.729, 5.781, 26.091], ["W", 3.442, 4.867, 26.091], ["W", 0.856, 3.953, 26.091], ["W", 6.027, 3.039, 26.091], ["W", 3.442, 2.125, 26.091], ["V", 1.613, 2.276, 12.817], ["V", 0.906, 4.662, 12.876], ["V", 0.282, 7.101, 12.83], ["V", 4.095, 2.408, 12.875], ["V", 3.439, 4.863, 12.933], ["V", 5.375, 0.023, 12.859], ["V", 6.602, 2.634, 12.83], ["V", -1.77, 5.077, 12.86], ["V", 0.111, 0.162, 12.835], ["V", 2.577, 3.643, 10.687], ["V", 1.738, 6.066, 10.7], ["V", 3.469, 1.212, 10.698], ["V", 5.141, 3.661, 10.701], ["V", 4.321, 6.112, 10.694], ["V", 6.012, 1.232, 10.693], ["V", -0.013, 3.675, 10.698], ["V", -0.843, 6.079, 10.693], ["V", 0.852, 1.204, 10.721], ["W", 3.442, 4.867, 17.141], ["W", 0.861, 3.961, 17.133], ["W", 6.039, 3.03, 17.133], ["W", 3.448, 2.132, 17.134], ["W", 0.857, 1.211, 17.11], ["W", 6.022, 0.289, 17.134], ["W", 0.845, 6.704, 17.133], ["W", -1.734, 5.773, 17.133], ["W", 4.736, 3.952, 19.365], ["W", 2.148, 3.037, 19.366], ["W", -0.435, 2.125, 19.365], ["W", 4.734, 1.211, 19.362], ["W", 2.149, 0.297, 19.365], ["W", 4.736, 6.697, 19.366], ["W", 2.148, 5.782, 19.365], ["W", -0.436, 4.867, 19.362], ["W", 6.028, 3.038, 21.6], ["W", 3.443, 2.125, 21.601], ["W", 0.857, 1.211, 21.602], ["W", 6.026, 0.297, 21.601], ["W", 0.855, 6.696, 21.6], ["W", -1.729, 5.78, 21.602], ["W", 3.442, 4.867, 21.601], ["W", 0.857, 3.954, 21.602], ["V", -0.364, 2.075, 15.014], ["V", 4.736, 1.21, 15.025], ["V", 2.078, 0.348, 15.014], ["V", 4.681, 6.619, 15.01], ["V", 2.112, 5.806, 15.013], ["V", -0.437, 4.868, 15.026], ["V", 4.771, 3.927, 15.014], ["V", 2.202, 3.114, 15.009]]}, "run_times": ["r²SCAN relaxation of a bulk crystal, in our DFT code, 2 runs (1 atoms): 5 s each on 8 vCPUs (AMD EPYC).", "r²SCAN relaxation of the bulk crystals on their common plane lattice, in our DFT code (1 atoms): 40 s on 16 vCPUs (Intel Xeon).", "search for the stack's forms with the learned potentials PET-MAD-XS and PET-MAD, 2 runs (84 atoms): 357 to 427 s each on 16 vCPUs (AMD EPYC, Intel Xeon).", "r²SCAN relaxation of the stack, in our DFT code, 2 runs (84 to 85 atoms): 571 to 1,058 s each on 16 vCPUs (Intel Xeon).", "r²SCAN single point of a strained bulk crystal, in our DFT code (1 atoms): 59 s on 16 vCPUs (AMD EPYC).", "r²SCAN single point, in our DFT code, 4 runs (40 to 84 atoms): 468 to 22,768 s each on 16 vCPUs (AMD EPYC, Intel Xeon).", "r²SCAN relaxation of the stack, in our DFT code, in which at least one calculation stopped for want of memory (84 atoms): 1,567 s on 16 vCPUs (AMD EPYC).", "r²SCAN relaxation of the stack, in our DFT code (84 atoms): 1,022 s on 32 vCPUs (AMD EPYC).", "r²SCAN single point, in our DFT code (84 atoms): 166 s on one H100.", "r²SCAN relaxation of one of the parted halves, in our DFT code, 3 runs (40 to 45 atoms): 34 to 508 s each on 16 vCPUs (AMD EPYC, Intel Xeon).", "PBEsol relaxation of a bulk crystal, in our DFT code, 2 runs (1 atoms): 4 s each on 8 vCPUs (AMD EPYC).", "PBEsol single point, in our DFT code, 2 runs (40 to 45 atoms): 288 to 751 s each on 16 vCPUs (AMD EPYC 9755, Intel Xeon).", "RPBE relaxation of a bulk crystal, in our DFT code, 2 runs (1 atoms): 4 to 5 s each on 8 vCPUs (AMD EPYC).", "RPBE single point, in our DFT code, 2 runs (40 to 45 atoms): 235 to 6,401 s each on 16 vCPUs (AMD EPYC, Intel Xeon).", "PBEsol single point, in our DFT code (84 atoms): 314 s on 32 vCPUs (Intel Xeon).", "RPBE single point, in our DFT code (84 atoms): 3,848 s on 32 vCPUs (Intel Xeon).", "PBEsol single point of a strained bulk crystal, in our DFT code (1 atoms): 20 s on 16 vCPUs (Intel Xeon).", "RPBE single point of a strained bulk crystal, in our DFT code (1 atoms): 92 s on 16 vCPUs (Intel Xeon).", "r²SCAN transmission in our DFT code, 2 runs (169 atoms): 83 to 241 s each on one H100.", "PBEsol transmission in our DFT code (169 atoms): 104 s on one H100.", "LAK transmission in our DFT code (169 atoms): 106 s on one H100.", "PBEsol+SOC transmission in our DFT code (169 atoms): 479 s on one H100."]}